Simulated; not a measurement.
{"formula": "Sr2ZrF8", "space_group": "C2/m", "property": "elastic stiffness", "method": {"name": "r²SCAN, from the stresses under strains of about 1% with the atoms relaxed, at 0 K", "program": "dft", "known_error": "In our tests of r²SCAN on semiconductors and insulators without moments, the bulk modulus was typically 6% from the measured one (167 crystals), and the shear modulus 4%, mostly too high (57)."}, "notes": ["The constants are the independent ones, in Voigt's notation, with x along a and y in the plane of a and b.", "The first three moduli are a polycrystal's, as Hill's means of Reuss's and Voigt's bounds, and they give the sound speeds and the Debye temperature. The hydrostatic bulk modulus is a single crystal's, in the limit of zero pressure. The minimum conductivity is Cahill's estimate of what vibrations alone would carry in the same solid fully disordered, at high temperature, and isn't the crystal's.", "An elastically stable crystal can still have unstable vibrations.", "The remaining notes are on the crystal's structure and ground state.", "The gap of a halide in r²SCAN is typically 25 to 35% too narrow, by our tests."], "caution": "Some of these results are doubtful; see the notes after them.", "structure": {"cell": {"a": 15.618, "b": 3.863, "c": 5.097, "beta": 106.52}, "sites": [["Sr", "4i", 0.3292, 0, 0.3217], ["Zr", "2a", 0, 0, 0], ["F", "4i", 0.0889, 0, 0.3816], ["F", "4i", 0.1209, 0, 0.9194], ["F", "4i", 0.2718, 0, 0.7425], ["F", "4i", 0.4844, 0, 0.2061]], "relaxed_in": "r²SCAN", "starting_structure": "a calculated one from the Alexandria database"}, "values": {"bulk_modulus_GPa": 62.0, "shear_modulus_GPa": 32.6, "young_modulus_GPa": 83.3, "poisson_ratio": 0.28, "elastically_stable": true, "elastic_constants_GPa": {"C11": 78.0, "C12": 60.3, "C13": 36.8, "C22": 187, "C23": 43.3, "C33": 93.6, "C44": 37.4, "C55": 37.4, "C66": 59.9, "C15": -27.2, "C25": 8.5, "C35": 3.9, "C46": 15.1}, "density_g_per_cm3": 4.71, "hydrostatic_bulk_modulus_GPa": 52.9, "bulk_modulus_bounds_GPa": [52.9, 71.1], "shear_modulus_bounds_GPa": [23.7, 41.5], "universal_anisotropy_index": 4.1, "bulk_over_shear_modulus": 1.9, "young_moduli_along_x_y_z_GPa": [27.2, 109, 66.1], "linear_compressibilities_along_x_y_z_per_TPa": [15.3, -1.17, 4.77], "longitudinal_sound_speed_km_per_s": 4.73, "transverse_sound_speed_km_per_s": 2.63, "mean_sound_speed_km_per_s": 2.93, "debye_temperature_K": 367, "minimum_lattice_thermal_conductivity_W_per_m_K": 0.99}, "ground_state": {"method": "r²SCAN", "program": "dft", "energy_above_hull_meV_per_atom": 66, "magnetic_order": "none"}, "notes_on_the_results": {"notes": ["The crystal is so anisotropic that its polycrystal's shear modulus, and what follows from that, is only a rough guide."]}, "run_times": {"this_property": ["r²SCAN relaxation in a fixed cell for the elastic constants, 9 runs (11 atoms, 120 k-points): from 5 s to 41 s (both of those: 4 steps) on 16 vCPUs, summing to 1.7 min."]}}